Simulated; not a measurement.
{"formula": "Si", "space_group": "Fd-3m", "property": "relaxed structure and ground state", "method": {"name": "r²SCAN+D4", "program": "dft", "in_general": "The crystal is relaxed with density functional theory in a plane-wave PAW code, using r²SCAN+D4, with spin. That is r²SCAN, a meta-GGA functional, with the D4 correction for dispersion forces. DFT starts from a learned potential's guess (PET-MAD or PET-OMat) where that lies near the starting structure, and from the starting structure too where the guess goes far. A few collinear magnetic orders are tried wherever a moment survives, and the relaxation keeps the starting symmetry unless such an order lowers it. All this is at 0 K, for perfectly ordered crystals, without zero-point energy, spin–orbit coupling or a Hubbard U. D4 adds an attraction between pairs of atoms, whose strength goes by their elements, their numbers of neighbours and their estimated charges, and a term for triples. For many elements the pairs' strength can change abruptly with the number of neighbours, which put steps of up to 40 meV per atom in the energies of their measured crystals as we scaled the cells. Such steps turned up with Be, Na, Mg, K, Ca, Cr, Mn, Fe, Co, Ni, Rb, Sr, Tc, Ru, Pd, In, Sn, Cs, Ba, Eu, Re, Os, Tl and Pb, though seldom with some of them. Smaller ones, of up to about 7 meV per atom, also turned up with some of the other elements, most often Mo and W."}, "structure": {"origin_choice": 2, "cell": {"a": 5.429}, "sites": [["Si", "8a", 0.125, 0.125, 0.125]], "relaxed_in": "r²SCAN+D4", "starting_structure": "a measured one from the Crystallography Open Database", "before_relaxation": {"space_group": "Fd-3m", "origin_choice": 2, "cell": {"a": 5.431}, "sites": [["Si", "8a", 0.125, 0.125, 0.125]]}}, "values": {"volume_Å3_per_atom": 20.0, "density_g_per_cm3": 2.33, "formation_energy_eV_per_atom": 0.0, "band_gap_eV": 0.76, "least_direct_gap_eV": 2.74, "magnetic_order": "none"}, "measured": ["Measured at an unlisted temperature: a = 5.431 Å (Nyman et al., Journal of the American Chemical Society, 2009; COD 4104917). The relaxed volume is 0.1% smaller."], "notes_on_the_results": {"notes": ["Relaxed Si: space group Fd-3m, 2 atoms in the primitive cell, 20.00 Å³ per atom, 2.33 g/cm³", "Neighbours: Si has 4 Si at 2.35 Å [tetrahedron].", "Formation energy: 0.000 eV per atom, from Si (space group Fd-3m).", "Magnetism: no moments survive from a start with parallel spins.", "Band gap (r²SCAN+D4): 0.76 eV, indirect, from Γ to a point near k = (0.86, 0, 0). The least direct gap is 2.74 eV, at Γ. Here k is in the reciprocal axes of the conventional cell."]}, "run_times": {"this_calculation": ["r²SCAN+D4 single point, 2 runs (2 atoms): 1 s (6×6×6 k-mesh, spin-polarised) and 2 s (1,024 k-points) on 4 vCPUs (Intel Xeon).", "r²SCAN+D4 relaxation (2 atoms, 432 k-points, 4 steps): 2 s on 4 vCPUs (Intel Xeon).", "r²SCAN+D4 single point with band energies, 2 runs (2 atoms, 8×8×8 k-mesh): 2 s (bands at 8 k-points) and 3 s (bands at 109 k-points) on 4 vCPUs (Intel Xeon).", "Together these used 40 vCPU-seconds."]}}